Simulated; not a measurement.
{"material": "amorphous Al₀.₉Ge₀.₁O₁.₅₅ on SiGe₃", "family": "amorphous insulators on silicon, germanium and other cubic channels", "design": {"channel": "SiGe3", "host": "Al", "guest": "Ge", "share": 0.1, "nitrogen": 0}, "what": "one cell of amorphous Al₀.₉Ge₀.₁O₁.₅₅", "formula": "Al44Ge5O76", "method": "Quenched from the melt with the learned potential PET-MAD, which also gave the vibrations, and relaxed with its cell in r²SCAN (our DFT code). The gap with vibrations is from one snapshot, so its difference from the gap at rest is noisy. A gap is at Γ. It passes over one filled level for every 20 anions, and up to as many empty ones that are spread over fewer than ten atoms. Our DFT code is version 0.2.0, and VASP is version 6.6.1, in our patched build r10. PET-MAD gives forces in two ways, as the gradient of its energy and by a quicker direct prediction, which needn't agree with it. This cell was quenched with the gradient, and the glasses in the method's own check against measurements with the direct forces. The optical permittivity is from r²SCAN in VASP.", "check_against_measurements": {"summary": "This method failed its check, against internal photoemission from one group on 12 channels and photoemission from seven groups on silicon. Between channels, a change in the insulator's conduction edge over the channel's valence edge was 0.68 eV off (root mean square), where 0.5 was allowed and predicting no change gives 0.70. A change of insulator was 0.69 eV off for electrons, against 0.64, and 0.87 for holes, against 0.92. Without silica, both were about twice as far off as predicting no change. Against internal photoemission, the conduction edges of insulators other than silica lay 0.5 eV too low on silicon, on average, and 0.5 eV too high on germanium. Barriers for holes were 0.7 eV too high on average, and Al₂O₃'s and HfO₂'s on silicon 0.9 to 2.3 eV too high. Nine of the alloy channels weren't compared, SiGe among them. The channel's gap, which the barrier for electrons subtracts, is unchecked, as are the density, the permittivity and the bonds.", "properties": {}}, "caveats": ["By our own rule, a cell is partly crystallised if its cations' strongest Bragg peak is over half a perfect crystal's. Glassy ones have 0.15 to 0.4 of it, and some lie between.", "The hybrid's gaps of these glasses can miss those of real films by about 2 eV either way. Silica's is 9.9 eV against a measured 8.9 (Afanas'ev and Stesmans, 2000)."], "quench_ps": 14.4, "partly_crystallised": false, "density_g_cm3": 3.262, "optical_permittivity_zz": 2.804, "gap_ev": {"r2scan": 4.189, "hse06": 5.33, "dielectric_dependent_pbe0": 7.19, "dielectric_dependent_pbe0_with_vibrations": 6.822}, "cations": {"Al": {"anions_around": 4.545, "median_bond_angstrom": 1.807}, "Ge": {"anions_around": 4.2, "median_bond_angstrom": 1.775}}, "largest_force_left_ev_angstrom": 0.036, "structure_from_learned_potential": {"lattice_angstrom": [[11.204, 0.0, 0.0], [0.0, 11.204, 0.0], [0.0, 0.0, 11.204]], "sites_fractional": [["O", 0.7402, 0.6751, 0.3695], ["O", 0.924, 0.5296, 0.6295], ["O", 0.2771, 0.2698, 0.4263], ["O", 0.4789, 0.9773, 0.7306], ["Al", 0.6954, 0.6113, 0.2235], ["O", 0.2172, 0.5538, 0.0045], ["Al", 0.4452, 0.4274, 0.9267], ["O", 0.6705, 0.9822, 0.2669], ["Al", 0.5526, 0.222, 0.9698], ["O", 0.22, 0.9512, 0.7112], ["O", 0.4346, 0.4719, 0.0845], ["O", 0.4433, 0.7106, 0.0145], ["Al", 0.159, 0.953, 0.9659], ["O", 0.88, 0.3057, 0.2533], ["Al", 0.8096, 0.1052, 0.9333], ["O", 0.4433, 0.9407, 0.1908], ["Al", 0.6687, 0.4196, 0.7609], ["Al", 0.5938, 0.7382, 0.9733], ["Al", 0.6483, 0.7476, 0.4861], ["Al", 0.4509, 0.1131, 0.2309], ["Al", 0.4099, 0.7744, 0.4785], ["Ge", 0.8267, 0.5444, 0.9977], ["Al", 0.6064, 0.9825, 0.8208], ["Al", 0.2738, 0.4892, 0.1389], ["O", 0.8822, 0.8606, 0.2259], ["Al", 0.7708, 0.372, 0.3431], ["Al", 0.2291, 0.986, 0.5546], ["O", 0.293, 0.1271, 0.2121], ["Al", 0.4393, 0.4345, 0.6054], ["O", 0.1631, 0.1191, 0.9299], ["O", 0.3731, 0.9234, 0.5119], ["Al", 0.4509, 0.9668, 0.0357], ["O", 0.154, 0.5348, 0.5166], ["O", 0.231, 0.3327, 0.121], ["O", 0.3866, 0.2792, 0.9383], ["O", 0.6199, 0.0775, 0.5873], ["Al", 0.9098, 0.9984, 0.1291], ["Al", 0.2186, 0.5023, 0.6622], ["O", 0.7598, 0.8907, 0.484], ["O", 0.8688, 0.7327, 0.8012], ["O", 0.2061, 0.8936, 0.2685], ["O", 0.093, 0.2299, 0.6891], ["Al", 0.8504, 0.6177, 0.4905], ["Al", 0.0899, 0.8624, 0.6927], ["O", 0.4685, 0.1161, 0.4], ["O", 0.9619, 0.2783, 0.4896], ["O", 0.9736, 0.6889, 0.4169], ["O", 0.2144, 0.7955, 0.0217], ["O", 0.4646, 0.2884, 0.2612], ["O", 0.6038, 0.7474, 0.1583], ["O", 0.7476, 0.6832, 0.5947], ["Al", 0.1619, 0.0396, 0.2282], ["Al", 0.4668, 0.6438, 0.1538], ["O", 0.7502, 0.3303, 0.6524], ["O", 0.0681, 0.7097, 0.6639], ["O", 0.9058, 0.0608, 0.3065], ["O", 0.281, 0.6928, 0.4295], ["O", 0.6806, 0.6047, 0.0162], ["O", 0.1191, 0.5241, 0.7765], ["Ge", 0.8012, 0.9704, 0.6146], ["O", 0.7697, 0.5255, 0.816], ["Al", 0.5513, 0.4015, 0.1867], ["Al", 0.9799, 0.6127, 0.7569], ["Ge", 0.2031, 0.7669, 0.1775], ["O", 0.8536, 0.9537, 0.9726], ["Al", 0.1112, 0.7058, 0.5046], ["O", 0.8497, 0.3929, 0.0127], ["O", 0.7406, 0.9311, 0.7554], ["Al", 0.2403, 0.2483, 0.9887], ["O", 0.8221, 0.4698, 0.4474], ["O", 0.8475, 0.6183, 0.1596], ["O", 0.6984, 0.2584, 0.4103], ["O", 0.0795, 0.6813, 0.2017], ["O", 0.5784, 0.3567, 0.8722], ["O", 0.3948, 0.5516, 0.8535], ["O", 0.6549, 0.1214, 0.8867], ["Ge", 0.2803, 0.5318, 0.4163], ["O", 0.5161, 0.7304, 0.5864], ["Al", 0.9578, 0.2042, 0.3394], ["Al", 0.902, 0.8835, 0.8375], ["Al", 0.665, 0.2289, 0.5558], ["Al", 0.3491, 0.9132, 0.7897], ["O", 0.1256, 0.1004, 0.5165], ["O", 0.5152, 0.2951, 0.5609], ["O", 0.2295, 0.455, 0.2896], ["Al", 0.5689, 0.8716, 0.2498], ["Al", 0.8017, 0.9489, 0.3358], ["O", 0.3276, 0.9652, 0.9381], ["Al", 0.8773, 0.3915, 0.5714], ["O", 0.3492, 0.7573, 0.797], ["O", 0.5727, 0.9003, 0.9542], ["Al", 0.4395, 0.2815, 0.418], ["O", 0.3339, 0.1174, 0.6038], ["O", 0.0987, 0.182, 0.2798], ["O", 0.4913, 0.1142, 0.0699], ["Al", 0.2273, 0.2317, 0.5778], ["Al", 0.7902, 0.2978, 0.119], ["O", 0.5327, 0.7979, 0.3823], ["Al", 0.7342, 0.6663, 0.7507], ["O", 0.9453, 0.9338, 0.6786], ["O", 0.3523, 0.5763, 0.6334], ["Al", 0.9961, 0.1543, 0.5882], ["O", 0.915, 0.1581, 0.8356], ["O", 0.6302, 0.2946, 0.0885], ["Ge", 0.4676, 0.0514, 0.5527], ["O", 0.0614, 0.8826, 0.8584], ["Al", 0.3119, 0.6757, 0.9322], ["O", 0.1176, 0.3321, 0.9196], ["O", 0.5983, 0.7112, 0.8134], ["O", 0.9699, 0.5748, 0.9274], ["Al", 0.1008, 0.4855, 0.9262], ["O", 0.5595, 0.5042, 0.6834], ["O", 0.8366, 0.1456, 0.0826], ["Al", 0.9381, 0.7132, 0.2524], ["Al", 0.2312, 0.2728, 0.2711], ["O", 0.3156, 0.6506, 0.1985], ["O", 0.4153, 0.4568, 0.446], ["O", 0.2922, 0.3626, 0.648], ["Al", 0.0601, 0.2058, 0.8425], ["O", 0.0708, 0.9949, 0.1026], ["O", 0.5413, 0.5552, 0.2554], ["O", 0.7079, 0.441, 0.2214], ["O", 0.1353, 0.8613, 0.5272], ["O", 0.8432, 0.1136, 0.5767], ["Al", 0.4654, 0.6475, 0.7277]]}, "structure_after_r2scan": {"lattice_angstrom": [[11.191, 0.049, 0.042], [0.049, 11.202, -0.287], [0.042, -0.287, 11.242]], "sites_fractional": [["O", 0.7414, 0.6705, 0.3719], ["O", 0.925, 0.5289, 0.6322], ["O", 0.2762, 0.2735, 0.424], ["O", 0.4804, 0.976, 0.7453], ["Al", 0.6927, 0.6113, 0.2252], ["O", 0.2181, 0.5521, 0.0043], ["Al", 0.4407, 0.4253, 0.923], ["O", 0.6758, 0.9829, 0.2722], ["Al", 0.5492, 0.2204, 0.9658], ["O", 0.2249, 0.9517, 0.7115], ["O", 0.4322, 0.473, 0.082], ["O", 0.443, 0.7123, 0.0161], ["Al", 0.1581, 0.954, 0.9689], ["O", 0.876, 0.3111, 0.255], ["Al", 0.81, 0.1034, 0.9373], ["O", 0.4483, 0.9469, 0.1913], ["Al", 0.665, 0.4176, 0.7619], ["Al", 0.5944, 0.7361, 0.9756], ["Al", 0.6528, 0.7515, 0.4889], ["Al", 0.4478, 0.1177, 0.2237], ["Al", 0.4169, 0.7761, 0.4789], ["Ge", 0.8241, 0.5413, 0.9943], ["Al", 0.6085, 0.9756, 0.8271], ["Al", 0.2721, 0.4921, 0.1381], ["O", 0.8855, 0.8582, 0.2291], ["Al", 0.7614, 0.3718, 0.3462], ["Al", 0.2297, 0.9845, 0.5559], ["O", 0.2903, 0.1303, 0.2078], ["Al", 0.4394, 0.4339, 0.6079], ["O", 0.1599, 0.1176, 0.9281], ["O", 0.3748, 0.9262, 0.5067], ["Al", 0.452, 0.9645, 0.0364], ["O", 0.159, 0.5364, 0.5141], ["O", 0.2271, 0.335, 0.1188], ["O", 0.384, 0.2774, 0.9351], ["O", 0.6126, 0.0775, 0.5801], ["Al", 0.9072, 0.0006, 0.1322], ["Al", 0.2188, 0.5078, 0.6604], ["O", 0.7663, 0.8887, 0.4843], ["O", 0.8705, 0.7295, 0.8048], ["O", 0.2041, 0.8999, 0.2665], ["O", 0.0908, 0.2277, 0.6872], ["Al", 0.8504, 0.6158, 0.4908], ["Al", 0.0964, 0.8605, 0.6954], ["O", 0.4653, 0.1202, 0.39], ["O", 0.9582, 0.2774, 0.4895], ["O", 0.9738, 0.6827, 0.4181], ["O", 0.2102, 0.7928, 0.0212], ["O", 0.4628, 0.291, 0.2579], ["O", 0.6022, 0.7471, 0.1627], ["O", 0.7505, 0.6874, 0.5971], ["Al", 0.1598, 0.0452, 0.2289], ["Al", 0.4651, 0.6464, 0.1526], ["O", 0.7472, 0.3259, 0.6514], ["O", 0.0738, 0.7067, 0.6651], ["O", 0.9067, 0.0644, 0.3028], ["O", 0.2901, 0.6921, 0.4314], ["O", 0.6778, 0.6029, 0.016], ["O", 0.1229, 0.5281, 0.779], ["Ge", 0.8109, 0.9647, 0.6187], ["O", 0.7676, 0.5228, 0.8165], ["Al", 0.546, 0.4041, 0.1841], ["Al", 0.9845, 0.614, 0.7587], ["Ge", 0.199, 0.7688, 0.1758], ["O", 0.8538, 0.9523, 0.9751], ["Al", 0.1109, 0.7023, 0.505], ["O", 0.8461, 0.3907, 0.0118], ["O", 0.7429, 0.9293, 0.7543], ["Al", 0.2372, 0.2482, 0.9846], ["O", 0.8127, 0.4674, 0.4557], ["O", 0.8448, 0.6145, 0.1595], ["O", 0.6951, 0.2554, 0.4092], ["O", 0.0793, 0.6803, 0.2032], ["O", 0.5745, 0.3526, 0.8671], ["O", 0.3959, 0.5499, 0.8519], ["O", 0.657, 0.1174, 0.8903], ["Ge", 0.2903, 0.5328, 0.4199], ["O", 0.5186, 0.7295, 0.5859], ["Al", 0.9544, 0.2105, 0.3352], ["Al", 0.9054, 0.881, 0.8393], ["Al", 0.6599, 0.2262, 0.5526], ["Al", 0.3506, 0.9137, 0.7939], ["O", 0.1291, 0.0973, 0.509], ["O", 0.5106, 0.2923, 0.5596], ["O", 0.2404, 0.4576, 0.2899], ["Al", 0.5704, 0.8768, 0.2541], ["Al", 0.8063, 0.9514, 0.3397], ["O", 0.3242, 0.9619, 0.9457], ["Al", 0.872, 0.3913, 0.5745], ["O", 0.3506, 0.757, 0.8001], ["O", 0.5787, 0.8973, 0.9606], ["Al", 0.4389, 0.2858, 0.4142], ["O", 0.333, 0.1199, 0.6025], ["O", 0.097, 0.1911, 0.2792], ["O", 0.4885, 0.1152, 0.0653], ["Al", 0.2275, 0.2334, 0.5734], ["Al", 0.7862, 0.3029, 0.1197], ["O", 0.5402, 0.8062, 0.3868], ["Al", 0.7371, 0.6623, 0.7505], ["O", 0.9489, 0.9244, 0.6831], ["O", 0.3541, 0.5771, 0.6333], ["Al", 0.9983, 0.1552, 0.5796], ["O", 0.9151, 0.1496, 0.8383], ["O", 0.6265, 0.2981, 0.083], ["Ge", 0.4643, 0.0594, 0.5358], ["O", 0.065, 0.8804, 0.8588], ["Al", 0.3119, 0.6758, 0.9324], ["O", 0.1169, 0.3317, 0.9149], ["O", 0.6005, 0.7097, 0.8147], ["O", 0.9675, 0.5716, 0.9271], ["Al", 0.1011, 0.4854, 0.9246], ["O", 0.5616, 0.5038, 0.683], ["O", 0.8338, 0.148, 0.0866], ["Al", 0.9362, 0.7099, 0.254], ["Al", 0.2305, 0.2789, 0.268], ["O", 0.3133, 0.6557, 0.1965], ["O", 0.4234, 0.4547, 0.4481], ["O", 0.2901, 0.366, 0.6458], ["Al", 0.0583, 0.2016, 0.8397], ["O", 0.0685, 0.9978, 0.1038], ["O", 0.5365, 0.5597, 0.254], ["O", 0.7027, 0.4396, 0.2254], ["O", 0.1367, 0.8575, 0.5302], ["O", 0.8495, 0.1045, 0.5748], ["Al", 0.4677, 0.6492, 0.7279]]}, "run_times": ["r²SCAN and HSE06 on the channel's crystal in our DFT code (8 atoms): 227 s on 16 vCPUs (AMD EPYC).", "melt and quench of the insulator on the channel with PET-MAD, 10 runs (252 atoms): 618 to 1,650 s each on 16 vCPUs (AMD EPYC, Intel Xeon).", "r²SCAN relaxation of the stack in our DFT code, 10 runs (252 atoms): 193 to 648 s each on 16 vCPUs (AMD EPYC, Intel Xeon).", "melt, quench and vibrations of the glass with PET-MAD, on its energy's gradient, 6 runs (125 atoms): 3,855 to 4,158 s each on 4 vCPUs (AMD EPYC).", "r²SCAN relaxation of the glass in our DFT code, 6 runs (125 atoms): 83 to 126 s each on 16 vCPUs (AMD EPYC).", "levels of the glass in our DFT code, once with HSE06 and twice with dielectric-dependent PBE0, 6 runs (125 atoms): 163 to 224 s each on 16 vCPUs (AMD EPYC)."]}